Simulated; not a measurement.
{"material": "A free film of rhombohedral (R3) HfO2 with (111) faces, 5 layers of cations thick, at its crystal's own lattice, bare", "series": ["A free film of HfO2 with faces that come from the fluorite cube's {111}, 5 layers of cations thick, at its crystal's own lattice, bare. What changes is the phase and its face.", "A free film of HfO2, about 1.5 nm thick, at its crystal's own lattice, bare. What changes is the phase and its face.", "A free film of a compound in the phase rhombohedral (R3) with (111) faces, 5 layers of cations thick, at its crystal's own lattice, bare. What changes is the compound.", "A free film of rhombohedral (R3) HfO2 with (111) faces, at its crystal's own lattice, bare. What changes is the thickness.", "A free film of rhombohedral (R3) HfO2 with (111) faces, 5 layers of cations thick, bare. What changes is the strain.", "A free film of rhombohedral (R3) HfO2 with (111) faces, 5 layers of cations thick, at its crystal's own lattice. What changes is what cancels the polarisation's bound charge.", "A free film of rhombohedral (R3) HfO2 with (111) faces, 5 layers of cations thick, at its crystal's own lattice, with both faces ended alike. What changes is the ending."], "method": "Plane-wave PAW DFT in VASP 6.6.1, with static nuclei and a 600 eV cutoff, on a neutral periodic film of Hf20O40 with 14 Å of vacuum and a dipole correction. It was cut from the crystal's r²SCAN+rVV10 structure (indexed on a cell of 5.103, 5.103 and 5.103 Å at 88.7°, 88.7° and 88.7°), with a face of 7.132 × 7.132 Å at 60.0°. Energies are on a 1×2 k-mesh that is shifted off Γ. Levels are on a 2×2 one with Γ, which can miss a band's edge, and so are HSE06's energies, as differences from r²SCAN+rVV10's. One-shot HSE06 is HSE06's energy and levels on r²SCAN+rVV10's orbitals, without self-consistency. There is no vibrational energy, substrate or electrode. The learned potential PET-MAD, with an electrostatic term of ours, relaxed 512 arrangements of a face on 1 cut between the layers of cations, with the inside held, and then 34 whole films. With its steps, r²SCAN+rVV10 relaxed 5 structures, and this is the lowest. The others ended +0.00, +0.17, +0.18 and +0.18 eV from it. One that only DFT keeps may have little or no barrier against leaving its phase. No larger cell was searched, and no other phase unless the film fell into it. Every atom was free, with no symmetry. The other functionals' values are single points on that structure and on its crystal's. By our own marks, a film keeps its phase if at most a twentieth of its middle layers' bonds break, as few are new, and as vectors they lie within 0.25 Å of the crystal's on average. A bond that moves by over 1.2 Å counts as broken.", "known_errors": ["r²SCAN+rVV10's bare surface energies, as means over Wulff shapes, against 17 measured on oxides, nearly all by calorimetry on powders: 28% off on average (our mark is 25%), and 7 are too large in size; the changes between them are 79% off (mark 50%), and 37 of 49 go the right way. This missed our marks. The measurements disagree too: monoclinic ZrO2 has 3.45 J/m² by its heat of solution (Radha et al., 2009), and 1.93 by that of adsorbing water (Drazin and Castro, 2015).", "r²SCAN+rVV10's shifts of the outer atoms, against 18 from diffraction on TiO2, Al2O3, MgO and ZnO: 64% off on average (our mark is 40%), and 12 are too large in size; 16 of 18 have the right sign. This missed our marks.", "The crystals' ionisation energies in HSE06, one-shot or self-consistent, against 9 from photoemission on oxides and GaN: 7% off on average (our mark is 10%), and 3 are too large in size; the changes between them are 71% off (mark 50%), and 24 of 27 go the right way. This missed our marks.", "A search with twice the effort, from another seed, found a lower form, by over 0.02 J/m², in 0 of 40 bare films that keep their phase. The largest gain was 0.00 J/m², or 0% of their mean surface energy.", "The records give the forms so found, but a film with no such start may have missed as much.", "In PBEsol, Quantum ESPRESSO's energies for each area differ from VASP's by 1.1% on average, in 82 of our bare films.", "On average over the 348 of our bare HfO2 films that had both, one-shot HSE06 differs from self-consistent HSE06 by 0.3% in the energy for each area, +0.05 eV (+0.6%) in the ionisation energy and +0.13 eV (+2.5%) in the gap.", "Another code, our DFT code, with its own PAW files, puts the polar, antipolar and tetragonal crystals' r²SCAN+rVV10 energies over the monoclinic's within 2.1 meV per cation of VASP's, and within 3.5%."], "doubts": ["Some of these results are doubtful; see the notes after them."], "thickness_at_the_crystal's_density_nm": 1.51, "r²SCAN+rVV10_phase": "Of the 53 bonds that its middle has as cut, it has broken 2, and it has made 2 new. As vectors they lie 0.39 Å from the crystal's. The coordination there is 6.6. So it has left its phase, as it was cut. Of the compound's crystals that we calculated, each turned and strained to fit, the nearest to its middle is polar orthorhombic (Pca2₁), with the atoms a root-mean-square 0.07 Å off, and the next is rhombohedral (R3), at 0.25 Å.", "energies": {"about": "The film's energy over that of its crystal, for the area of its two faces, so it's their mean.", "excess_energy_J_per_m2": {"r²SCAN+rVV10": 1.257, "r²SCAN": 1.013, "PBEsol": 0.955, "LDA": 1.159, "one-shot HSE06": 0.873, "spread_as_percent_of_the_main_value": 31}, "the_compound's_usual_phase": "monoclinic (P2₁/c)", "the_film's_energy_over_that_phase's_crystal_meV_per_cation": {"r²SCAN+rVV10": 534.8, "r²SCAN": 482.3, "PBEsol": 455.2, "LDA": 501.5, "one-shot HSE06": 451.2}, "its_own_crystal's_part_of_that_meV_per_cation": {"r²SCAN+rVV10": 189.1, "r²SCAN": 203.7, "PBEsol": 192.5, "LDA": 182.9, "one-shot HSE06": 211.0}}, "r²SCAN+rVV10_stress": {"about": "The film's stress beyond its crystal's, as the mean of its two faces. It's positive where a face would shrink, and x is along the cell's first axis.", "excess_stress_N_per_m": {"xx": 2.26, "yy": -1.12, "xy": 0.04}}, "r²SCAN+rVV10_polarisation": {"the_crystal's_bound_charge_by_formal_charges": "1.14 e on each face of the cell (41 μC/cm²), positive on the top"}, "levels_eV": {"the_top's_vacuum_over_the_bottom's": {"r²SCAN+rVV10": -2.26, "r²SCAN": -2.27, "PBEsol": -2.05, "LDA": -2.05}, "about_the_edges": "Against the vacuum beside each face. The film's own edges are its last filled and first empty levels, wherever in the film they lie.", "the_film's_own_edges": {"r²SCAN+rVV10": {"top": {"ionisation_energy": 5.02, "electron_affinity": 2.14}, "bottom": {"ionisation_energy": 7.29, "electron_affinity": 4.4}, "gap": 2.89}, "one-shot HSE06": {"top": {"ionisation_energy": 5.77, "electron_affinity": 1.71}, "bottom": {"ionisation_energy": 8.03, "electron_affinity": 3.97}, "gap": 4.06}}}, "r²SCAN+rVV10_structure": {"about": "Coordinations are Hoppe's effective ones, with their weighted bond lengths. An anion's charge is Bader's, with its hydrogens'. A face's anions are those down to 1.2 Å under its outer layer of cations.", "space_group_within_0.05_A": "P1", "its_cut_leaves_two_like_faces": false, "the_crystal": {"coordination": 6.8, "bond_A": 2.134, "bader_charge_e": 2.67, "anions": ["4 O on 3 cations at 2.08 Å, -1.32 e", "4 O on 4 cations at 2.19 Å, -1.35 e"]}, "layers_of_cations_from_the_top": {"coordination": [5.7, 6.7, 6.6, 6.7, 5.7], "bond_A": [2.107, 2.116, 2.116, 2.117, 2.101], "bader_charge_e": [2.64, 2.66, 2.66, 2.66, 2.64]}, "spacings_between_them_A": [2.973, 2.985, 2.986, 2.973], "their_changes_from_the_crystal's_percent": [-1.4, -0.9, -0.9, -1.3], "each_face's_anions_and_any_foreign_ones_inside": {"top": ["1 O on 2 cations at 2.01 Å, -1.29 e", "5 O on 3 cations at 2.15 Å, -1.34 e", "2 O on 4 cations at 2.16 Å, -1.34 e"], "bottom": ["2 O on 2 cations at 1.99 Å, -1.25 e", "4 O on 3 cations at 2.12 Å, -1.33 e", "2 O on 4 cations at 2.18 Å, -1.33 e"]}, "cell_A": [[7.132, 0.0, 0.0], [3.566, 6.176, 0.0], [0.0, 0.0, 28.1]], "fractional_positions": {"O": "0.0171 0.6116 0.7501; 0.4922 0.5204 0.7464; 0.4626 0.0197 0.7418; 0.9934 0.0149 0.7281; 0.6712 0.6612 0.6904; 0.6100 0.1986 0.6861; 0.0900 0.3044 0.6850; 0.2500 0.6284 0.6731; 0.3495 0.9299 0.6459; 0.8341 0.8405 0.6432; 0.7900 0.3383 0.6326; 0.3386 0.3140 0.6090; 0.0132 0.9766 0.5855; 0.9488 0.5212 0.5827; 0.4350 0.6253 0.5784; 0.5998 0.9319 0.5680; 0.6951 0.2462 0.5395; 0.1754 0.1579 0.5367; 0.1378 0.6507 0.5261; 0.6852 0.6267 0.5027; 0.3612 0.2881 0.4793; 0.2959 0.8356 0.4769; 0.7815 0.9358 0.4730; 0.9441 0.2469 0.4614; 0.0445 0.5554 0.4330; 0.5172 0.4718 0.4298; 0.4818 0.9672 0.4203; 0.0316 0.9409 0.3973; 0.7072 0.6046 0.3739; 0.6423 0.1473 0.3701; 0.1298 0.2440 0.3663; 0.2890 0.5596 0.3551; 0.8728 0.7847 0.3259; 0.3880 0.8680 0.3257; 0.8266 0.2846 0.3140; 0.3824 0.2504 0.2918; 0.0473 0.9378 0.2658; 0.0046 0.4638 0.2645; 0.4806 0.5477 0.2592; 0.6448 0.8796 0.2499", "Hf": "0.2909 0.3840 0.7189; 0.7844 0.8695 0.7153; 0.3325 0.8312 0.7135; 0.7880 0.3376 0.7066; 0.6415 0.6866 0.6129; 0.1209 0.1962 0.6094; 0.6647 0.1424 0.6059; 0.1452 0.6517 0.6030; 0.9882 0.0008 0.5069; 0.4650 0.5101 0.5025; 0.0110 0.4581 0.4995; 0.4900 0.9648 0.4972; 0.3363 0.3121 0.4011; 0.8122 0.8214 0.3975; 0.3580 0.7745 0.3921; 0.8324 0.2822 0.3904; 0.1506 0.1513 0.2939; 0.7150 0.0677 0.2896; 0.6796 0.6346 0.2891; 0.2002 0.5957 0.2854"}}, "notes_on_the_results": {"doubts": ["This film has left the phase that it was cut from, so its values are those of what it became, and its energy for each area isn't that phase's surface energy. "]}, "run_times": ["a crystal's r²SCAN+rVV10 relaxation in VASP, with steps from PET-MAD, 6 runs (12 atoms): 264 to 519 s each on 8 vCPUs (AMD EPYC).", "a search of the faces with the learned potential PET-MAD, 2 runs (60 atoms): 527 to 667 s each on 16 vCPUs (AMD EPYC, Intel Xeon).", "a film's r²SCAN+rVV10 relaxation in VASP, with steps from PET-MAD, 7 runs (60 atoms): 763 to 2,321 s each on 16 vCPUs (AMD EPYC).", "a film's single points in VASP, in r²SCAN+rVV10, r²SCAN, PBEsol and the LDA, with Bader's charges by critic2 (60 atoms): 1,233 s on 16 vCPUs (AMD EPYC).", "a film's one-shot HSE06 single point in VASP, after one in r²SCAN+rVV10 (60 atoms): 1,154 s on 16 vCPUs (AMD EPYC).", "a crystal's single points in VASP, in r²SCAN+rVV10, r²SCAN, PBEsol and the LDA, with Bader's charges by critic2, 2 runs (12 atoms): 163 to 290 s each on 8 vCPUs (AMD EPYC).", "a crystal's one-shot HSE06 single point in VASP, after one in r²SCAN+rVV10, 3 runs (12 atoms): 122 to 170 s each on 8 vCPUs (AMD EPYC).", "a crystal's r²SCAN+rVV10 relaxation in VASP, with steps from PET-MAD, 3 runs (12 to 24 atoms): 415 to 482 s each on 16 vCPUs (AMD EPYC).", "a crystal's single points in VASP, in r²SCAN+rVV10, r²SCAN, PBEsol and the LDA, with Bader's charges by critic2 (12 atoms): 176 s on 16 vCPUs (AMD EPYC)."]}